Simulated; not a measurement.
{"formula": "YScFe4B4", "space_group": "P4/mmm", "property": "Bader charges", "method": {"name": "r²SCAN, with Bader's analysis of the density", "program": "our DFT code", "known_error": "In our tests on over 100 crystals, our DFT code's and VASP's mean charges of an element differed by 0.01 e in the median, and by about 0.3 e at most, in perchlorates, where our DFT code's match a calculation with all the electrons."}, "notes": ["Sites are numbered by element in the order of the structure's list, and are given only where an element's atoms differ by 0.05 e or more.", "A Bader charge is not an oxidation state: in a salt it's usually smaller, and in an alloy it also counts how the atoms share the space.", "Our own script averages the atoms' charges, and gives any maximum of the density on a bond between two like atoms of a non-metal or metalloid to those atoms.", "Electrons between the atoms, as in an electride, count as an atom's unless the density has a maximum there.", "The remaining notes are on the crystal's structure and ground state.", "r²SCAN puts the magnetic metals Cr, Fe and Co too low in energy beside many of their compounds, so one that has been made can seem unstable, most of all where that element is among its competing phases.", "r²SCAN can give a metal moments that are too large, or that the real one lacks, and can choose the wrong order."], "structure": {"cell": {"a": 3.422, "c": 9.544}, "sites": [["Y", "1a", 0, 0, 0], ["Sc", "1d", 0.5, 0.5, 0.5], ["Fe", "4i", 0, 0.5, 0.2634], ["B", "2g", 0, 0, 0.4034], ["B", "2h", 0.5, 0.5, 0.1377]], "relaxed_in": "r²SCAN", "starting_structure": "a calculated one, made by putting other elements into a structure from the Materials Project or the Crystallography Open Database and relaxing it with the learned potential PET-OMat"}, "values": {"mean_charges_e": {"Y": 1.73, "Sc": 1.65, "Fe": 0.12, "B": -0.96}, "charges_of_unlike_sites_e": {"B1": -0.91, "B2": -1.02}, "mean_basin_volumes_Å3": {"Y": 13.3, "Sc": 9.4, "Fe": 11.0, "B": 11.3}}, "ground_state": {"method": "r²SCAN", "program": "our DFT code", "energy_above_hull_meV_per_atom": 60, "magnetic_order": "antiferromagnetic"}, "run_times": {"this_property": ["Our DFT code, r²SCAN single point with Bader charges (20 atoms, 400 k-points, spin-polarised): 33 s on 16 vCPUs (AMD EPYC)."]}}